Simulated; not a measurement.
{"film": "amorphous In–Ga–Zn oxide (In:Ga:Zn = 2:1:3)", "defect": "one added H", "method": "Plane-wave PAW DFT in VASP 6.6.1, with the potentials In_d, Ga_d_GW, Zn, O and H, at 450 eV, in a periodic amorphous cell of about 72 metal atoms, made self-consistent at the one k-point (¼, ¼, ¼). Each run begins with a rough one in PBEsol, which in a charged cell gives a BRMIX warning, as it starts from neutral atoms. Every run is a single point at a structure that r²SCAN relaxed in our DFT code, in a cell that a learned potential had quenched. A defect's structure is a minimum from a search about one site. It needn't be the lowest there, nor its charge the stable one. The cell has one defect for about 100 O, and a uniform background cancels any charge. Its O are matched to the perfect film's by the least movement, which also names any vacant site, and a distance from the defect is from the nearest of that site and its H. The O K edge is the absorption of X-rays by one O's 1s electron, in the dipole approximation, as the mean of three polarisations. The cell is made self-consistent, without spin, with a whole 1s electron or half of one taken from that O and from the cell, in the meta-GGA r²SCAN or LAK. With that density held, the empty levels are found at four special k-points. A line's energy is its level, plus the cost in total energy of the whole hole in the same functional, plus one constant for each method, which puts crystalline ZnO's highest peak at 537.6 eV, the median of seven published spectra, which span 1.1 eV. Lines are Gaussians, 1 eV wide at half height, and there are no vibrations or excitations of a second electron. Everything is for 528 to 548 eV. The edge is where the cross-section first reaches 0.25 Mb, the mean energy is weighted by it, and a peak is a maximum that stands out by 3% of the highest. An initial-state shift is the depth of r²SCAN's 1s level with no hole, less the mean in the perfect cell. For that, the levels of the half of the atoms that lie furthest from the defect are aligned with the perfect cell's. The O is the hydroxyl's, or at a vacancy the one within 4 Å whose level the vacancy changes most, up or down. It's compared with the O at the same site of the perfect film. A film's spectrum would be the mean over all its O. The initial-state shifts aren't corrected for the charged defect's periodic images or background. In, Ga and Zn count as bonded to O within 2.65, 2.35 and 2.5 Å, and to H within 2.45, 2.2 and 2.25, and H to O within 1.3.", "film's_making": "The film is modelled by 7 cubic, periodic and stoichiometric cells of 162 atoms, with no surface and no hydrogen of their own. A learned potential cooled each from a melt, at 10 K/ps from 1,900 to 700 K, at no pressure. 3 more of this film's cells were dropped for beginning to crystallise. r²SCAN relaxed the cells to zero pressure, though a cube keeps a shear stress of about 1 GPa, and aged them: it put a vacancy (neutral, and +2) or a proton at each O, or a hydride beside each metal atom, relaxed, undid that and relaxed again, and kept any form that was over 0.04 eV lower with no O–O or metal–metal bond. A wider search can still find lower ones. A sputtered or ALD film isn't made so, and its structure may differ.", "known_errors": "At three sites in r²SCAN with a whole hole, a 3×3×3 mesh in place of the four k-points changed the cross-section by 1% on average, and moved the edge and peaks by at most 0.1 eV, though a faint peak can come or go. No larger cell was tried, and no second code has repeated a spectrum.", "lab_check": "Six measured peaks of crystalline β-Ga₂O₃, In₂O₃ and Mg(OH)₂ were compared with our nearest ones. On the scale that we had fixed beforehand, from the highest peaks of ZnO and MgO, r²SCAN's with a whole hole were 1.0 eV off on average, or 30% of the peaks' spacing, which misses our bar of 15%. That matched different peaks of MgO, so after seeing the spectra we set the scale here on ZnO alone. On it the miss is 0.5 eV (15%) with a whole hole in either functional, which is no fresh test. Half a hole does as well on the oxides, but gives no separate first peak in the hydroxide. The heights weren't checked, and we found no measured spectrum of a film like these or of a defect.", "series": "O K edges: added H atoms in amorphous In–Ga–Zn oxide (In:Ga:Zn = 2:1:3)", "cell": {"name": "cell 5, site 73", "atoms_with_no_defect": "In24 Ga12 Zn36 O90", "side_Å": 12.71, "film's_density_g/cm³": 6.06}, "charge": "+1", "hydrogen_is": "a hydroxyl", "atoms_within_4_Å_of_the_defect_or_described_below,_by_their_numbers_in_this_cell,_xyz_in_Å": "H 162: 0.00 0.00 0.00; O 117: -0.83 -0.12 0.47; O 80: -0.05 0.50 -2.34; In 13: -1.66 1.76 1.16; In 21: -0.61 -1.14 2.43; Zn 51: 1.85 0.52 -2.01; Zn 39: -2.03 -1.92 -0.27; O 108: 1.16 -1.90 1.72; O 110: 0.40 2.68 0.99; O 84: -0.71 -2.37 -1.66; O 81: 2.47 1.68 -0.57; Ga 35: -1.20 -0.90 -2.66; Zn 58: 2.16 1.78 1.37; O 79: 2.18 -1.38 -1.81; Ga 24: -1.02 2.04 -2.30; O 78: -2.75 -0.61 -1.65; O 86: 1.64 0.59 2.80; O 76: -2.20 2.31 -0.90; O 73: -1.25 0.78 3.11; O 149: -2.37 -2.02 1.63; Ga 33: 1.04 -2.79 -1.90; Ga 28: 2.53 -1.02 2.61; Zn 67: 1.12 -3.67 0.99", "about_this_form": ["The film doesn't go back once this defect is undone, so its changes include a lasting rearrangement."], "O": "atom 117", "is": "a hydroxyl's O", "neighbours_(and_how_many_O_each_metal_has)": "In at 2.16 Å (6 O), In at 2.22 Å (5 O), Zn at 2.28 Å (5 O); H at 0.964 Å", "from_the_defect_Å": 0.96, "in_the_perfect_film": "Zn at 1.99 Å (4 O), In at 2.15 Å (6 O), In at 2.19 Å (5 O), Zn at 2.23 Å (5 O)", "moved_from_there_Å": 0.29, "initial-state_shift_in_r²SCAN_eV": 0.53, "of_which_the_change_from_the_perfect_film_eV": 0.97, "absorption_in_the_perfect_film": {"cross-section_in_Mb_at_every_0.5_eV_from_528_eV": {"r²SCAN, whole hole": "0.00 0.00 0.00 0.00 0.01 0.04 0.09 0.23 0.48 0.71 0.82 0.81 0.77 0.75 0.68 0.61 0.61 0.75 0.94 1.04 0.97 0.81 0.74 0.74 0.66 0.52 0.44 0.41 0.34 0.28 0.27 0.26 0.26 0.27 0.29 0.30 0.30 0.29 0.27 0.27 0.29", "r²SCAN, half a hole": "0.00 0.00 0.00 0.01 0.04 0.08 0.17 0.32 0.51 0.67 0.75 0.79 0.85 0.81 0.69 0.60 0.66 0.90 1.09 1.17 1.11 1.01 1.03 1.04 0.91 0.73 0.64 0.52 0.41 0.37 0.34 0.32 0.32 0.34 0.35 0.35 0.35 0.32 0.30 0.31 0.33", "LAK, whole hole": "0.00 0.00 0.00 0.00 0.01 0.04 0.10 0.25 0.49 0.69 0.81 0.80 0.75 0.73 0.66 0.60 0.59 0.73 0.93 1.02 0.95 0.77 0.70 0.71 0.64 0.51 0.42 0.39 0.33 0.27 0.26 0.26 0.26 0.27 0.28 0.30 0.30 0.28 0.26 0.27 0.29"}, "peaks_in_eV_(and_Mb)": {"r²SCAN, whole hole": "533.2 (0.83), 537.5 (1.04), 545.8 (0.30)", "r²SCAN, half a hole": "534.1 (0.86), 537.5 (1.17), 539.3 (1.05)", "LAK, whole hole": "533.2 (0.82), 537.5 (1.02), 545.7 (0.30)"}, "edge_eV": {"r²SCAN, whole hole": 531.54, "r²SCAN, half a hole": 531.29, "LAK, whole hole": 531.5}, "mean_energy_eV": {"r²SCAN, whole hole": 538.1, "r²SCAN, half a hole": 538.32, "LAK, whole hole": 538.07}}, "absorption_with_the_defect": {"cross-section_in_Mb_at_every_0.5_eV_from_528_eV": {"r²SCAN, whole hole": "0.00 0.00 0.00 0.00 0.00 0.00 0.00 0.01 0.02 0.07 0.15 0.36 0.73 1.19 1.39 1.08 0.79 0.70 0.60 0.54 0.59 0.77 0.89 0.99 1.01 0.86 0.80 0.77 0.72 0.70 0.62 0.52 0.40 0.31 0.28 0.30 0.29 0.29 0.30 0.31 0.28", "r²SCAN, half a hole": "0.00 0.00 0.00 0.00 0.00 0.00 0.00 0.01 0.04 0.08 0.16 0.28 0.42 0.56 0.71 0.95 1.10 0.92 0.67 0.54 0.61 0.84 0.96 1.08 1.13 1.08 1.03 0.97 0.94 0.93 0.88 0.75 0.58 0.46 0.43 0.40 0.37 0.38 0.39 0.35 0.31", "LAK, whole hole": "0.00 0.00 0.00 0.00 0.00 0.00 0.00 0.01 0.03 0.08 0.18 0.41 0.84 1.29 1.33 0.94 0.69 0.65 0.59 0.54 0.56 0.71 0.86 0.95 1.01 0.88 0.77 0.75 0.70 0.67 0.60 0.52 0.41 0.32 0.28 0.29 0.29 0.28 0.29 0.30 0.28"}, "peaks_in_eV_(and_Mb)": {"r²SCAN, whole hole": "534.9 (1.39), 539.8 (1.03)", "r²SCAN, half a hole": "536.0 (1.10), 539.9 (1.13)", "LAK, whole hole": "534.8 (1.39), 539.9 (1.01)"}, "edge_eV": {"r²SCAN, whole hole": 533.28, "r²SCAN, half a hole": 533.38, "LAK, whole hole": 533.2}, "mean_energy_eV": {"r²SCAN, whole hole": 539.24, "r²SCAN, half a hole": 540.01, "LAK, whole hole": 539.19}}, "change_from_the_perfect_film_eV": {"edge": {"r²SCAN, whole hole": 1.74, "r²SCAN, half a hole": 2.09, "LAK, whole hole": 1.7}, "mean energy": {"r²SCAN, whole hole": 1.14, "r²SCAN, half a hole": 1.69, "LAK, whole hole": 1.12}}, "run_times": ["r²SCAN ground state, with core levels and field gradients, in VASP, 2 runs (162 to 163 atoms): 600 to 627 s each on 16 vCPUs (AMD EPYC).", "r²SCAN single point with a core hole, and its absorption at that density, in VASP, 2 runs (162 to 163 atoms): 2,047 to 3,279 s each on 16 vCPUs (Intel Xeon).", "r²SCAN single point with half a core hole, and its absorption at that density, in VASP, 2 runs (162 to 163 atoms): 1,465 to 1,818 s each on 16 vCPUs (AMD EPYC, Intel Xeon).", "LAK single point with a core hole, and its absorption at that density, in VASP, 2 runs (162 to 163 atoms): 2,215 to 2,613 s each on 16 vCPUs (AMD EPYC).", "LAK ground state, with core levels and field gradients, in VASP, 2 runs (162 to 163 atoms): 900 to 925 s each on 16 vCPUs (AMD EPYC)."]}